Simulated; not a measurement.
{"formula": "Ni2MnSnO6", "space_group": "R3", "property": "refractive index and optical absorption", "method": {"name": "r²SCAN+U by independent particles, moved to HSE06's gap, without excitons, local fields, phonons or spin–orbit coupling", "program": "dft", "known_error": "We have no test on magnets, and in our tests on 54 other crystals with direct gaps over 1.2 eV, it missed the refractive index measured below the gap by 3% on average."}, "notes": ["In a magnet one shift for all transitions is crude, and those within an ion's own shell, which colour many such crystals, are missing.", "The onsets share the error of HSE06's gap. In our tests on 44 magnetic insulators of 3d metals, HSE06 missed the measured gap, mostly an edge of absorption, by 0.7 eV on average, and was usually too wide.", "Coordinates of k are in the reciprocal axes of the conventional cell.", "The remaining notes are on the crystal's structure and ground state.", "In our tests on oxides, the gap in r²SCAN with a U missed measured ones by 0.5 eV on average, and was about as often too wide as too narrow.", "r²SCAN+U can choose the wrong magnetic order, or give one to a crystal that really has none."], "values": {"refractive_index_at_long_wavelengths": 2.35, "electronic_permittivity": 5.54, "refractive_index_at_589_nm": 2.54, "refractive_index_at_589_nm_by_polarisation": {"across c": 2.53, "along c": 2.55}, "birefringence_at_long_wavelengths": 0.001, "birefringence_at_589_nm": 0.011, "abbe_number": null, "onset_of_direct_absorption_at_1_per_μm_eV": 2.6, "onset_above_band_gap_eV": 0.22, "onset_of_direct_absorption_at_10_per_μm_eV": 2.76, "direct_absorption_at_589_nm_per_μm": 0, "efficiency_of_an_ideal_solar_cell_0.5_μm_thick_by_direct_absorption_percent": 9.5}, "structure": {"cell": {"a": 5.086, "c": 13.675}, "sites": [["Ni", "3a", 0, 0, 0], ["Ni", "3a", 0, 0, 0.4973], ["Mn", "3a", 0, 0, 0.699], ["Sn", "3a", 0, 0, 0.204], ["O", "9b", 0.0331, 0.6931, 0.7674], ["O", "9b", 0.0436, 0.3721, 0.2722]], "relaxed_in": "r²SCAN+U (U = 2.4 eV on Ni and 1.7 eV on Mn)", "starting_structure": "a calculated one from the Alexandria database"}, "ground_state": {"method": "r²SCAN+U", "program": "dft", "energy_above_hull_meV_per_atom": 64, "magnetic_order": "ferrimagnetic"}, "notes_on_the_results": {"notes": ["Every transition is moved up by 0.98 eV, which makes the least direct gap 2.59 eV, as in HSE06. The band gap in HSE06 is 2.38 eV, and without phonons nothing is absorbed between the two.", "The transition across r²SCAN+U's least direct gap, at a point near k = (0.21, 0.25, 0.71), is weak: its Kane energy 2|p|²/m is 0.03 eV, as a mean over polarisations. No transition at that point up to 3.0 eV higher has a mean Kane energy of 1 eV.", "The polarisations' onsets lie close together: their spread, from where one reaches 1 per μm to where all do, is 0.01 eV.", "Up to 10 eV, the mean ε₂, smoothed by 0.1 eV, has peaks of 5.8 at 4.1 eV, 5.4 at 5.5 eV and 5.5 at 6.7 eV.", "The mean index rises by 0.2755 from 656 to 486 nm, for an Abbe number of 5.6, which doesn't count, since the crystal absorbs at or near those wavelengths.", "Sunlight (AM1.5G) offers 7.7 mA/cm² above the band gap of 2.38 eV, of which a film 500 nm thick on a mirror, with no reflection at its front, absorbs 5.0 by direct transitions. With only the radiative loss of a perfect absorber with that gap, a film's efficiency would be 9.5%."]}, "run_times": {"this_property": ["HSE06 single point with band energies (10 atoms, 4×4×4 k-mesh, bands at 3 k-points, spin-polarised): 32 s on 16 vCPUs (AMD EPYC).", "r²SCAN+U single point with independent-particle optics (10 atoms, 432 k-points, 93 bands, k·p interpolation between the k-points, spin-polarised): 45 s on 16 vCPUs (AMD EPYC).", "r²SCAN+U single point with independent-particle optics (10 atoms, 432 k-points, 1 k-point for the optics, 29 empty bands, spin-polarised): 38 s on 16 vCPUs (AMD EPYC).", "Together these used 31 vCPU-minutes."]}}